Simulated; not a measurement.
{"formula": "C8H8N2O4S2", "space_group": "P-1", "property": "spin–orbit splittings at the band edges", "method": {"name": "r²SCAN with spin–orbit coupling", "program": "dft", "known_error": "In our tests on 11 semiconductors with no atom heavier than tellurium, r²SCAN's split-off energies were typically 5% under the measured ones (in Carrier and Wei, arXiv:cond-mat/0403409), while its gaps are usually too narrow, and its spin splittings have had only one test against measurement (Sakano et al., arXiv:1205.3005)."}, "notes": ["The bands, and so the gap, were made self-consistent with spin–orbit coupling, with no atom moved.", "The crystal has an inversion, which with time reversal keeps every level twofold, so no band's spins are split.", "Coordinates of k are in the reciprocal axes of the conventional cell.", "The remaining notes are on the crystal's structure and ground state.", "In a crystal of molecules, the gap in r²SCAN+rVV10 was typically 35 to 45% narrower than by G₀W₀ in our tests."], "caution": "The crystal's structure or ground state is in some doubt; see the notes after the results.", "values": {"r²SCAN_gap_without_the_coupling_eV": 4.43, "r²SCAN_gap_with_the_coupling_eV": 4.43, "valence_top_at": "zone-boundary point k = (0, 0.5, 0)", "conduction_bottom_at": "zone-boundary point k = (0, 0.5, 0.5)", "valence_spin_splitting_meV": 0, "valence_spin_splitting_coefficient_α_eV_Å": 0, "conduction_spin_splitting_meV": 0, "conduction_spin_splitting_coefficient_α_eV_Å": 0}, "structure": {"cell": {"a": 7.303, "b": 7.762, "c": 9.943, "alpha": 85.15, "beta": 87.43, "gamma": 64.44}, "sites": [["C", "2i", 0.0667, 0.1431, 0.0721], ["C", "2i", 0.0945, 0.7187, 0.5325], ["C", "2i", 0.1705, 0.5486, 0.6146], ["C", "2i", 0.1484, 0.7214, 0.3966], ["C", "2i", 0.2315, 0.1221, 0.9802], ["C", "2i", 0.2991, 0.3757, 0.5626], ["C", "2i", 0.2778, 0.5489, 0.3459], ["C", "2i", 0.3498, 0.3783, 0.4266], ["H", "2i", -0.0085, 0.8499, 0.5753], ["H", "2i", 0.1274, 0.5509, 0.7204], ["H", "2i", 0.0911, 0.8533, 0.3324], ["H", "2i", 0.1784, 0.1404, 0.8768], ["H", "2i", 0.2844, 0.2307, 0.9956], ["H", "2i", 0.3574, 0.2431, 0.6255], ["H", "2i", 0.353, -0.0214, -0.0017], ["H", "2i", 0.3295, 0.735, 0.8208], ["O", "2i", 0.1752, 0.5299, 0.1041], ["O", "2i", 0.346, 0.0943, 0.3055], ["O", "2i", 0.3215, 0.9501, 0.6124], ["O", "2i", 0.45, 0.6332, 0.1231], ["N", "2i", 0.065, 0.8424, 0.8545], ["N", "2i", 0.5183, 0.2915, 0.1938], ["S", "2i", 0.3474, 0.5196, 0.1743], ["S", "2i", 0.4824, 0.175, 0.3342]], "relaxed_in": "r²SCAN+rVV10", "starting_structure": "a measured one from the Crystallography Open Database"}, "ground_state": {"method": "r²SCAN+rVV10", "program": "dft", "energy_above_hull_meV_per_atom": 323, "magnetic_order": "none"}, "notes_on_the_results": {"notes": ["Without the coupling, neither edge is a threefold level that lies clear of the other bands, so no split-off energy is given.", "The remaining notes are on the crystal's structure and ground state.", "The crystal's relaxation moved far from the starting structure.", "Its volume ends 9% smaller and its cell's c ends 8% shorter than in the measured structure from which it began. The calculation leaves out thermal and zero-point expansion."]}, "run_times": {"this_property": ["r²SCAN single point, 2 runs (48 atoms): 10 s (24 k-points) and 18 s (80 k-points) on 16 vCPUs (Intel Xeon).", "r²SCAN single point with band energies, 2 runs (48 atoms, 24 k-points): 20 s (bands at 59 k-points) and 22 s (bands at 106 k-points) on 16 vCPUs (Intel Xeon).", "r²SCAN+SOC single point with band energies (48 atoms, 24 k-points, with a search for the band edges over many further k-points): 34 s on 16 vCPUs (Intel Xeon).", "Together these used 28 vCPU-minutes."]}}